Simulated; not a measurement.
{"formula": "ZnIn2Te4", "space_group": "I-4", "property": "the gap in a hybrid whose share of exact exchange follows the crystal's screening", "method": {"name": "a dielectric-dependent hybrid, starting from the crystal as relaxed in r²SCAN+rVV10", "program": "dft", "run_in": "DD-r²SCANH with spin–orbit coupling", "in_general": "DD-r²SCANH is r²SCAN with a share 1/ε∞ of exact exchange at every range. Elements beyond Ni bring spin–orbit coupling, except beside some lanthanides. Zero-point motion, narrowing wide gaps by up to 1 eV, is omitted. Allowing for both, over 39 solids (Riemelmoser et al., 2026, Nat. Commun. 17, 8323) its mean error was 0.1 eV for gaps under 4.5 eV and 0.4 above. HSE06 rivals it only below 2 eV. The DFT code gives the permittivity and the levels, and our own scripts find the band edges among them.", "caveats": ["This hybrid has no fitted number, but its authors chose r²SCAN as its base by agreement with measured band gaps, and this crystal may have been among those compared."]}, "structure": {"cell": {"a": 6.157, "c": 12.335}, "sites": [["Zn", "2a", 0, 0, 0], ["In", "2b", 0, 0, 0.5], ["In", "2c", 0, 0.5, 0.25], ["Te", "8g", 0.2134, 0.2648, 0.8676]], "relaxed_in": "r²SCAN+rVV10", "starting_structure": "a calculated one from the Materials Project"}, "values": {"band_gap_by_DD-r²SCANH_in_eV": 1.64, "excess_of_the_least_direct_gap_over_the_band_gap_by_DD-r²SCANH_in_eV": 0, "electronic_permittivity_by_r²SCAN": 8.73}, "notes_on_the_results": {"notes": ["The DFT code calculated the crystal as relaxed in r²SCAN+rVV10, with no atom moved, in the dielectric-dependent hybrid DD-r²SCANH, which here is r²SCAN with 11.5% exact exchange at every range.", "That share is the inverse of the electronic permittivity, which by perturbation theory in r²SCAN is 8.73, the mean of the principal values 8.61, 8.78 and 8.78.", "Band gap in DD-r²SCANH, with spin–orbit coupling: 1.64 eV, direct, at Γ. Without the coupling the band gap is 1.94 eV. The change that the coupling makes was found on a coarser k-mesh."]}, "run_times": {"this_calculation": ["r²SCAN DFPT permittivity and Born charges with their ground state (7 atoms, 5×5×5 k-mesh, 9×9×9 k-mesh for the density and further k-points of its own for the field's response): 2.9 min on 4 vCPUs (Intel Xeon 6975P-C).", "r²SCAN-based global hybrid single point with band energies, 2 runs (7 atoms): 34 s (32 k-points, bands at 1 k-point) and 49 s (75 k-points, bands at 3 k-points) on 16 vCPUs (AMD EPYC).", "r²SCAN+SOC single point with band energies (7 atoms, 32 k-points, with a search for the band edges over many further k-points): 18 s on 16 vCPUs (Intel Xeon).", "r²SCAN-based global hybrid+SOC single point (7 atoms, 32 k-points): 89 s on 16 vCPUs (AMD EPYC).", "Together these used 62 vCPU-minutes."]}}